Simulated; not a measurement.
{"formula": "Y2Co2In", "space_group": "C2/c", "property": "magnetic ground state among collinear orders", "method": {"name": "r²SCAN", "program": "dft", "known_error": "On metals of V to Ni other than oxides and halides in our tests, it told rightly whether a magnet has a net moment or is an antiferromagnet in 82 of 96, made strong magnets' net moments 14% too large on average, and gave moments to 13 of 22 that have no magnetic order. Its competing phases and elements may have used any of our builds. Put on one zero, their energies agreed within 0.13 meV per atom in nine of ten, but about one magnetic run in fifty ended in another state."}, "notes": ["The moments are spins alone, and a site's is that within a sphere whose radius is about 0.4 of its atom's shortest bond.", "r²SCAN puts the magnetic metals Cr, Fe and Co too low in energy beside many of their compounds, so one that has been made can seem unstable, most of all where that element is among its competing phases.", "Plain r²SCAN's moments in the antiferromagnetic metals that we tested were about right where the measured ones are large, but 1 to 2 μB too high where those are about 2 μB or less. Plain r²SCAN also gives moments, small or large, to many metals that have no magnetic order."], "caution": "Some of these results are doubtful; see the notes after them.", "values": {"magnetic_order": "antiferromagnetic", "kind_of_order_is_decided_in_this_method": true, "net_moment_μB_per_formula_unit": 0.0, "site_moments_μB": {"Y": [0.1, -0.1], "Co": [1.43, -1.43]}, "list_of_orders": [{"order": "the ground state's order (spins opposed in none of the Co–Co pairs at 2.19 Å, none at 3.44 Å and all at 4.25 Å)", "energy_meV_per_magnetic_atom": -20}, {"order": "spins opposed in none of the Co–Co pairs at 2.19 Å, half at 3.44 Å and half at 4.25 Å", "energy_meV_per_magnetic_atom": -4.6}, {"order": "spins opposed in none of the Co–Co pairs at 2.19 Å, all at 3.44 Å and none at 4.25 Å", "energy_meV_per_magnetic_atom": -0.6}, {"order": "parallel spins", "energy_meV_per_magnetic_atom": 0}, {"order": "spins opposed in all of the Co–Co pairs at 2.19 Å, none at 3.44 Å and none at 4.25 Å (0.7 μB on Co)", "energy_meV_per_magnetic_atom": 106}]}, "structure": {"cell": {"a": 9.768, "b": 5.518, "c": 7.812, "beta": 104.26}, "sites": [["Y", "8f", 0.1485, 0.1451, 0.1474], ["Co", "8f", 0.1522, 0.3454, 0.5017], ["In", "4e", 0, 0.6429, 0.25]], "relaxed_in": "r²SCAN", "starting_structure": "a guess, made by putting other elements into a known structure and scaling its cell"}, "ground_state": {"method": "r²SCAN", "program": "dft", "energy_above_hull_meV_per_atom": 104}, "notes_on_the_results": {"notes": ["By their coarse meshes of k-points, the list's energies can be several meV off.", "Another structure of this formula, one built by analogy with a form of Y₂Ni₂In, in space group Cmmm, lies 91 meV per atom below the crystal.", "Spins are parallel out to 3.42 Å, and opposed in all of the Co–Co pairs at 4.26 Å and in all at 4.31 Å. The spins form alternating (001) layers, 3.8 Å apart.", "This is the lowest state found from 12 collinear starts. The list's distances and energies, per Co, are from rougher runs with fewer k-points, on the structure relaxed from parallel spins. With the two compared states relaxed and with the full k-points, this state lies 24 meV per Co below parallel spins. The list leaves out further states, from +4.7 up."]}}